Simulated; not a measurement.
{"material": "amorphous SiO₂/largely crystalline HfO₂ with an oxide layer of 75% Zr and 25% Mg", "family": "dipole layers between amorphous silica and largely crystalline hafnia", "design": {"dopant": "Mg", "codopant": "Zr", "share": 75}, "added_cations_1e14_per_cm2": {"Mg": 1.81, "Zr": 5.44}, "method": "Learned potentials made this structure. NEP89 quenched the two films, and PET-MAD relaxed them, and then, with every mass set to 25 u, melted the middle of the stack at 5000 K, held it at 3200 K for 4.5 ps, cooled it to 1400 K in 9 ps and then to 100 K, and relaxed it. r²SCAN at 500 eV (PAW, Γ point, dipole correction) then relaxed it for up to 12 steps, towards 0.12 eV/Å. Atoms tagged 0 stayed where the potentials put them, and those tagged 2 moved as one body. The undoped stacks' and crystalline oxides' values were calculated beforehand in the DFT code, with the same PAW files. A threshold shift is the vacuum step of a blank, which is the same stack with a layer of HfO₂, less this stack's.", "check_against_measurements": "This method missed its check: for six elements, differences between mean shifts were 0.32 V off, where 0.25 was allowed and predicting no change gives 0.44. That supports a large change's direction, and not its size. The other quantities are unchecked. No measured shift was compared for Zr.", "limits": "There is no silicon channel, gate metal or fixed charge, and the layer was put at the interface by hand. The potentials have no explicit long-range electrostatics. PET-MAD's energies favour large dipoles more than r²SCAN's do, so it probably exaggerates differences between layers. The slab's free faces can set its gap. The melt's height is fixed by an assumed volume for each oxide, which the added thickness mostly repeats.", "note": "This is one small glass. Its step scatters from glass to glass by 0.6 to 1.2 V, depending on the layer, so only the mean of many is a prediction. A state's shares are as the DFT code divides it among the atoms, and another division would give other shares.", "zero_of_the_shifts": "The blank only adds HfO₂ to HfO₂, which should shift nothing, yet its vacuum step lies 0.26 ± 0.05 V from that of the stack with no layer, for an unknown cause. So the zero of these shifts is unsure by about that much, and those from the blank were mostly more negative than the measured ones. This layer's mean shift is negative from the blank and positive from the stack with no layer, so the calculation doesn't show which way it moves a threshold.", "threshold_shift_of_all_cells_V": {"mean": -0.092, "standard_error": 0.061, "cells": 128, "mean_from_the_stack_with_no_layer": 0.173}, "r2SCAN": {"vacuum_step_hafnia_less_silica_eV": -2.122, "slab_gap_eV": 3.845, "highest_filled_state_shares": {"O": 0.95, "Si": 0.03, "Hf": 0.0, "Zr": 0.0, "Mg": 0.02}, "lowest_empty_state_shares": {"O": 0.4, "Si": 0.0, "Hf": 0.52, "Zr": 0.08, "Mg": 0.0}, "threshold_shift_V": 0.734, "largest_force_left_eV_per_angstrom": 0.101, "dopants": {"Mg": {"effective_coordination_number": 4.19, "oxygen_bond_angstrom": 2.049, "share_of_its_oxygens_on_Si": 0.78, "share_of_its_oxygens_on_Hf": 0.44}, "Zr": {"effective_coordination_number": 5.24, "oxygen_bond_angstrom": 2.082, "share_of_its_oxygens_on_Si": 0.5, "share_of_its_oxygens_on_Hf": 0.57}}, "Si_O_Si_bridges": 39, "oxygens_on_one_Si": 19, "O_O_bonds": 0}, "structure_from_the_learned_potentials": {"cell_angstrom": [10.5, 10.5, 29.0], "elements": "O O O Si O O Si Si O O O O O O Si O O Si Si O O O Si O O Si Si Si Si O O O Si Si O O O O O O O O O Si O Si O O O O O O Si Si Si O Si O Si O Si O O Si O Si Si O O O O O O O Hf O O O Hf O O O Hf O O O O Hf Hf Hf O Hf Hf Hf O Hf Hf O Hf O Hf Hf O O O Hf Hf O O O O O Hf O O O Hf O O O Hf Hf O Hf O Hf Hf O O O O O O O O O Hf O O O O O O O O O Zr O O O O O Mg O O Zr O Mg O O Zr Zr Zr Zr O O", "tags": "0010101110110011100001100000111101010111100011001100110001111111000011002121222112111212221121211121112122122111121222122221211111122211222212121111111111111111111111", "positions_angstrom": [[1.993, 1.491, 8.922], [4.124, 2.274, 7.525], [0.702, 0.079, 11.426], [9.264, 4.665, 6.001], [8.363, 8.474, 9.76], [5.684, 2.677, 5.494], [4.694, 9.971, 9.634], [3.58, 4.316, 11.22], [8.606, 0.254, 10.668], [8.797, 4.752, 7.556], [5.473, 5.078, 13.89], [0.659, 5.901, 9.925], [2.145, 7.383, 7.986], [10.11, 0.345, 8.678], [6.205, 5.118, 10.487], [2.38, 3.012, 15.127], [3.376, 3.417, 9.886], [0.971, 0.713, 7.915], [4.201, 2.12, 5.92], [4.209, 0.537, 5.558], [8.827, 8.846, 6.011], [1.57, 3.029, 17.738], [8.767, 10.009, 9.236], [0.707, 1.694, 6.632], [6.186, 9.282, 5.99], [2.077, 8.446, 6.753], [9.853, 7.606, 6.321], [4.667, 9.713, 6.378], [4.827, 6.09, 15.053], [5.15, 1.68, 15.966], [6.988, 8.707, 12.038], [6.593, 4.687, 8.995], [0.854, 7.152, 8.95], [9.552, 3.406, 11.185], [7.365, 2.613, 7.625], [4.659, 5.41, 10.694], [4.688, 10.034, 7.967], [3.178, 9.702, 10.302], [2.485, 5.342, 11.763], [0.926, 8.396, 10.041], [7.38, 4.939, 16.542], [10.065, 7.369, 7.947], [2.804, 2.816, 5.347], [7.881, 3.848, 8.542], [5.296, 0.763, 10.353], [9.681, 0.483, 11.874], [1.689, 9.894, 7.358], [1.978, 3.761, 7.624], [0.488, 6.295, 12.775], [7.004, 6.476, 10.874], [3.549, 8.567, 6.077], [7.71, 10.076, 8.014], [6.299, 1.094, 14.938], [0.892, 5.382, 11.47], [2.926, 2.761, 8.492], [8.186, 3.61, 5.328], [1.425, 3.113, 6.238], [5.617, 8.603, 9.856], [1.113, 3.001, 16.112], [6.902, 7.024, 17.955], [6.981, 8.104, 10.558], [9.467, 2.078, 12.117], [8.804, 3.243, 9.743], [1.774, 9.359, 11.052], [9.304, 6.249, 5.584], [7.235, 2.443, 6.002], [7.643, 9.903, 6.403], [7.726, 0.898, 5.712], [9.008, 4.788, 11.817], [6.561, 3.92, 11.535], [0.268, 4.088, 5.668], [0.856, 7.983, 5.769], [8.352, 4.853, 23.619], [6.899, 8.414, 19.958], [1.808, 3.101, 23.243], [6.886, 2.86, 17.793], [8.35, 1.354, 23.615], [0.336, 10.102, 21.858], [9.723, 8.351, 22.145], [4.235, 1.33, 19.962], [5.846, 7.209, 15.59], [0.334, 3.103, 21.856], [7.738, 8.919, 13.781], [1.459, 10.181, 17.894], [4.397, 6.619, 18.141], [3.059, 10.108, 21.66], [3.975, 3.278, 12.432], [1.809, 10.102, 23.246], [1.809, 6.6, 23.239], [7.059, 6.601, 23.247], [4.246, 4.83, 19.961], [2.882, 6.543, 19.498], [4.475, 8.353, 22.142], [2.941, 3.09, 19.554], [3.103, 8.354, 23.612], [8.117, 10.079, 19.507], [8.186, 6.722, 19.556], [6.922, 1.341, 19.78], [7.055, 3.101, 23.244], [9.457, 8.356, 19.878], [7.999, 3.076, 19.579], [0.253, 4.919, 18.269], [0.66, 1.352, 23.672], [4.177, 8.366, 20.042], [3.103, 4.851, 23.61], [9.722, 1.352, 22.144], [0.256, 1.28, 18.37], [5.912, 8.355, 23.672], [5.585, 3.1, 21.854], [6.296, 10.064, 14.496], [9.468, 1.303, 19.991], [1.714, 1.395, 19.766], [5.492, 1.285, 18.247], [3.061, 6.603, 21.656], [0.894, 8.152, 15.711], [5.587, 6.603, 21.857], [4.47, 1.351, 22.144], [0.662, 4.854, 23.669], [9.231, 10.185, 13.254], [8.31, 10.102, 21.661], [7.058, 10.102, 23.244], [9.721, 4.852, 22.145], [8.353, 8.352, 23.617], [5.504, 4.811, 18.078], [0.662, 8.349, 23.67], [5.488, 8.435, 18.489], [2.805, 10.083, 19.512], [6.704, 10.065, 17.976], [6.97, 4.872, 19.517], [0.065, 4.28, 16.154], [9.5, 4.995, 19.939], [8.309, 6.602, 21.661], [0.337, 6.601, 21.85], [5.91, 4.852, 23.669], [7.788, 1.383, 15.588], [1.744, 8.295, 19.478], [4.474, 4.851, 22.14], [5.909, 1.351, 23.67], [3.056, 3.097, 21.657], [3.101, 1.353, 23.62], [4.213, 10.064, 18.065], [8.307, 3.105, 21.66], [9.449, 10.237, 17.872], [5.589, 10.103, 21.851], [1.709, 4.755, 19.689], [8.343, 3.78, 14.336], [4.342, 3.269, 14.553], [8.554, 8.756, 15.709], [0.629, 3.778, 11.22], [2.063, 8.693, 12.526], [4.572, 4.789, 16.086], [7.971, 6.813, 14.036], [5.559, 2.102, 11.676], [5.868, 2.055, 13.674], [0.087, 1.688, 16.138], [1.664, 7.425, 13.964], [9.451, 6.62, 17.767], [9.29, 0.084, 15.871], [9.462, 3.105, 18.154], [4.367, 3.104, 18.134], [7.556, 5.023, 13.131], [0.535, 8.293, 17.726], [8.431, 3.273, 16.236], [7.866, 6.905, 16.168], [3.396, 6.656, 14.563], [1.534, 6.45, 17.858]]}, "structure_after_r2SCAN": {"cell_angstrom": [10.5, 10.5, 29.0], "elements": "O O O Si O O Si Si O O O O O O Si O O Si Si O O O Si O O Si Si Si Si O O O Si Si O O O O O O O O O Si O Si O O O O O O Si Si Si O Si O Si O Si O O Si O Si Si O O O O O O O Hf O O O Hf O O O Hf O O O O Hf Hf Hf O Hf Hf Hf O Hf Hf O Hf O Hf Hf O O O Hf Hf O O O O O Hf O O O Hf O O O Hf Hf O Hf O Hf Hf O O O O O O O O O Hf O O O O O O O O O Zr O O O O O Mg O O Zr O Mg O O Zr Zr Zr Zr O O", "tags": "0010101110110011100001100000111101010111100011001100110001111111000011002121222112111212221121211121112122122111121222122221211111122211222212121111111111111111111111", "positions_angstrom": [[1.993, 1.491, 8.922], [4.124, 2.274, 7.525], [0.684, 0.094, 11.382], [9.264, 4.665, 6.001], [8.41, 8.52, 9.765], [5.684, 2.677, 5.494], [4.697, 9.974, 9.609], [3.629, 4.413, 11.107], [8.579, 0.314, 10.653], [8.797, 4.752, 7.556], [5.774, 5.379, 13.524], [0.697, 5.892, 9.898], [2.145, 7.383, 7.986], [10.11, 0.345, 8.678], [6.237, 5.224, 10.386], [2.744, 3.306, 14.759], [3.482, 3.446, 9.823], [0.971, 0.713, 7.915], [4.201, 2.12, 5.92], [4.209, 0.537, 5.558], [8.827, 8.846, 6.011], [1.976, 3.31, 17.322], [8.769, 10.05, 9.228], [0.707, 1.694, 6.632], [6.186, 9.282, 5.99], [2.077, 8.446, 6.753], [9.853, 7.606, 6.321], [4.667, 9.713, 6.378], [5.172, 6.402, 14.691], [5.517, 2.025, 15.726], [6.964, 8.797, 11.984], [6.61, 4.759, 8.905], [0.854, 7.152, 8.95], [9.735, 3.354, 11.029], [7.365, 2.613, 7.625], [4.698, 5.528, 10.596], [4.688, 10.034, 7.967], [3.173, 9.717, 10.238], [2.477, 5.334, 11.686], [0.901, 8.416, 10.015], [7.704, 5.094, 16.219], [10.065, 7.369, 7.947], [2.804, 2.816, 5.347], [7.881, 3.848, 8.542], [5.313, 0.757, 10.319], [9.676, 0.516, 11.846], [1.689, 9.894, 7.358], [1.978, 3.761, 7.624], [0.604, 6.263, 12.803], [7.089, 6.542, 10.825], [3.549, 8.567, 6.077], [7.71, 10.076, 8.014], [6.578, 1.334, 14.681], [0.827, 5.308, 11.442], [2.926, 2.761, 8.492], [8.186, 3.61, 5.328], [1.425, 3.113, 6.238], [5.626, 8.598, 9.812], [1.465, 3.302, 15.713], [7.276, 7.175, 17.556], [7.006, 8.176, 10.516], [9.528, 2.126, 12.064], [8.833, 3.194, 9.69], [1.767, 9.392, 10.981], [9.304, 6.249, 5.584], [7.235, 2.443, 6.002], [7.643, 9.903, 6.403], [7.726, 0.898, 5.712], [9.415, 4.893, 11.554], [6.763, 4.047, 11.372], [0.268, 4.088, 5.668], [0.856, 7.983, 5.769], [8.862, 5.132, 23.21], [7.397, 8.658, 19.512], [2.318, 3.379, 22.834], [7.392, 3.012, 17.432], [8.86, 1.632, 23.206], [0.846, 10.38, 21.449], [10.233, 8.629, 21.735], [4.696, 1.601, 19.575], [6.266, 7.532, 15.1], [0.844, 3.381, 21.447], [7.601, 8.97, 13.768], [1.894, 10.426, 17.533], [4.791, 6.925, 17.713], [3.569, 10.387, 21.251], [4.211, 3.421, 12.277], [2.319, 10.38, 22.836], [2.319, 6.878, 22.83], [7.569, 6.879, 22.838], [4.723, 5.158, 19.578], [3.332, 6.829, 19.11], [4.985, 8.632, 21.732], [3.407, 3.376, 19.156], [3.613, 8.632, 23.202], [8.566, 10.359, 19.092], [8.599, 6.93, 19.163], [7.38, 1.587, 19.453], [7.566, 3.379, 22.835], [9.964, 8.606, 19.39], [8.464, 3.31, 19.196], [0.709, 5.165, 17.902], [1.17, 1.631, 23.262], [4.687, 8.654, 19.631], [3.613, 5.129, 23.201], [10.232, 1.63, 21.735], [0.704, 1.546, 17.938], [6.422, 8.633, 23.263], [6.095, 3.379, 21.444], [6.3, 10.302, 14.399], [9.95, 1.556, 19.578], [2.181, 1.69, 19.331], [5.935, 1.561, 17.886], [3.571, 6.881, 21.246], [0.984, 8.36, 15.491], [6.097, 6.881, 21.448], [4.98, 1.629, 21.735], [1.172, 5.132, 23.26], [9.214, 10.262, 13.24], [8.82, 10.38, 21.251], [7.568, 10.38, 22.835], [10.231, 5.13, 21.735], [8.863, 8.63, 23.208], [5.961, 5.156, 17.673], [1.172, 8.627, 23.261], [5.95, 8.709, 18.051], [3.278, 10.374, 19.112], [7.145, 10.358, 17.607], [7.449, 5.108, 19.132], [0.452, 4.599, 15.768], [9.986, 5.253, 19.575], [8.819, 6.88, 21.252], [0.847, 6.879, 21.441], [6.421, 5.13, 23.259], [8.111, 1.552, 15.241], [2.222, 8.599, 19.19], [4.984, 5.13, 21.73], [6.419, 1.629, 23.261], [3.566, 3.375, 21.248], [3.612, 1.631, 23.21], [4.654, 10.34, 17.652], [8.817, 3.383, 21.251], [9.882, 10.506, 17.442], [6.099, 10.381, 21.442], [2.188, 5.013, 19.299], [8.611, 3.988, 14.025], [4.702, 3.541, 14.284], [8.667, 8.925, 15.55], [0.823, 3.649, 11.051], [2.096, 8.748, 12.445], [4.982, 5.116, 15.755], [8.363, 6.945, 13.767], [5.725, 2.206, 11.467], [6.181, 2.265, 13.405], [0.428, 1.996, 15.731], [1.809, 7.463, 13.855], [9.84, 6.777, 17.426], [9.624, 0.172, 15.356], [9.911, 3.379, 17.779], [4.85, 3.419, 17.786], [7.841, 5.244, 12.819], [0.869, 8.607, 17.557], [8.815, 3.407, 15.881], [8.425, 6.98, 15.854], [3.688, 6.918, 14.335], [1.913, 6.769, 17.561]]}, "run_times": ["melt and quench of 2 cells with the learned potential PET-MAD, 64 runs (166 atoms): 2,265 to 5,915 s each on 4 vCPUs (AMD EPYC, Intel Xeon).", "r²SCAN relaxation, 128 runs (166 atoms): 116 to 1,186 s each on 16 vCPUs (AMD EPYC, Intel Xeon).", "HSE06 single point, 4 runs (166 atoms): 663 to 795 s each on 16 vCPUs (AMD EPYC, Intel Xeon)."]}